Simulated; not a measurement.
{"formula": "RbNbO(SO4)2", "space_group": "Pnma", "property": "Bader charges", "method": {"name": "r²SCAN, with Bader's analysis of the density", "program": "our DFT code", "known_error": "In our tests on over 100 crystals, our DFT code's and VASP's mean charges of an element differed by 0.01 e in the median, and by about 0.3 e at most, in perchlorates, where our DFT code's match a calculation with all the electrons."}, "notes": ["Sites are numbered by element in the order of the structure's list, and are given only where an element's atoms differ by 0.05 e or more.", "A Bader charge is not an oxidation state: in a salt it's usually smaller, and in an alloy it also counts how the atoms share the space.", "Our own script averages the atoms' charges, and gives any maximum of the density on a bond between two like atoms of a non-metal or metalloid to those atoms.", "The remaining notes are on the crystal's structure and ground state.", "In a wide-gap oxide of Ti, V, Nb, Ta, Mo or W, the gap in r²SCAN is typically 0 to 15% below the measured edge of absorption, by our tests."], "structure": {"cell": {"a": 17.075, "b": 5.207, "c": 8.861}, "sites": [["Rb", "4c", 0.0632, 0.25, 0.1612], ["Nb", "4c", 0.3095, 0.25, 0.0735], ["S", "4c", 0.0666, 0.25, 0.626], ["S", "4c", 0.3072, 0.25, 0.4734], ["O", "4c", 0.0074, 0.25, 0.7417], ["O", "4c", 0.0417, 0.25, 0.4716], ["O", "4c", 0.2684, 0.25, 0.3266], ["O", "4c", 0.338, 0.25, 0.8907], ["O", "4c", 0.3915, 0.25, 0.4709], ["O", "8d", 0.1209, 0.0227, 0.6563], ["O", "8d", 0.2205, 0.5189, 0.0616]], "relaxed_in": "r²SCAN", "starting_structure": "a calculated one from the Materials Project"}, "values": {"mean_charges_e": {"Rb": 0.93, "Nb": 2.84, "S": 4.09, "O": -1.33}, "charges_of_unlike_sites_e": {"O1": -1.4, "O2": -1.4, "O3": -1.42, "O4": -0.86, "O5": -1.41, "O6": -1.36, "O7": -1.39}, "mean_basin_volumes_Å3": {"Rb": 28.2, "Nb": 9.7, "S": 3.5, "O": 16.6}}, "ground_state": {"method": "r²SCAN", "program": "our DFT code", "energy_above_hull_meV_per_atom": 0, "magnetic_order": "none"}, "run_times": {"this_property": ["Our DFT code, r²SCAN single point with Bader charges (52 atoms, 60 k-points): 41 s on 16 vCPUs (AMD EPYC)."]}}